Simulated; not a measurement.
{"formula": "C16H20FeLiN", "space_group": "P-1", "property": "effective masses", "method": {"name": "r²SCAN+rVV10 without spin–orbit coupling or phonons, as the bare bands' conductivity masses, averaged over each edge's carriers at 300 K", "program": "The DFT code and BoltzTraP2 26.3.1"}, "notes": ["A carrier's mass is the harmonic mean over directions.", "The distance to the next band is the least at one k-point, among the states within 0.1 eV of the edge.", "A density-of-states mass gives the effective density of states at 300 K, and can lie under the conductivity mass where a band isn't parabolic.", "Values are capped at 50 mₑ. A heavier mass is only rough, and the interpolation's noise can make it far too light.", "Coordinates of k are in the reciprocal axes of the conventional cell.", "The remaining notes are on the crystal's structure and ground state.", "In a crystal of molecules, the gap in r²SCAN+rVV10 was typically 35 to 45% narrower than by G₀W₀ in our tests."], "structure": {"cell": {"a": 7.375, "b": 9.183, "c": 10.287, "alpha": 107.33, "beta": 98.28, "gamma": 101.74}, "sites": [["Li", "2i", 0.0702, 0.1074, 0.4654], ["Fe", "2i", 0.2583, 0.3096, 0.7309], ["C", "2i", 0.0001, 0.1361, 0.6598], ["C", "2i", 0.0266, 0.7075, 0.2903], ["C", "2i", 0.0742, 0.3751, 0.8513], ["C", "2i", 0.0867, 0.6909, 0.6873], ["C", "2i", 0.1055, 0.1537, 0.2041], ["C", "2i", 0.1241, 0.1259, 0.778], ["C", "2i", 0.1662, 0.2694, 0.895], ["C", "2i", 0.1977, 0.9824, 0.7729], ["C", "2i", 0.3574, 0.966, 0.6922], ["C", "2i", 0.3789, 0.8564, 0.1008], ["C", "2i", 0.385, 0.4081, 0.6014], ["C", "2i", 0.41, 0.253, 0.5824], ["C", "2i", 0.4613, 0.5942, 0.1872], ["C", "2i", 0.4647, 0.8938, 0.255], ["C", "2i", 0.465, 0.5023, 0.7441], ["C", "2i", 0.4988, 0.7503, 0.2856], ["N", "2i", 0.033, 0.8396, 0.7068], ["H", "2i", 0.0422, 0.4057, 0.3471], ["H", "2i", 0.0448, 0.1567, 0.1009], ["H", "2i", 0.0818, 0.495, 0.9135], ["H", "2i", 0.1111, 0.6572, 0.3513], ["H", "2i", 0.1502, 0.0451, 0.1894], ["H", "2i", 0.1674, 0.6877, 0.7847], ["H", "2i", 0.1698, 0.6695, 0.6075], ["H", "2i", 0.2288, 0.2552, 0.2533], ["H", "2i", 0.2574, 0.2961, 0.9959], ["H", "2i", 0.2518, 0.9878, 0.8804], ["H", "2i", 0.2356, 0.7783, 0.0711], ["H", "2i", 0.298, 0.9422, 0.5814], ["H", "2i", 0.3208, 0.4475, 0.5214], ["H", "2i", 0.3709, 0.9652, 0.08], ["H", "2i", 0.3592, 0.9318, 0.3133], ["H", "2i", 0.3723, 0.1547, 0.4847], ["H", "2i", 0.405, 0.8624, 0.6985], ["H", "2i", 0.3976, 0.5581, 0.0775], ["H", "2i", 0.4646, 0.7997, 0.0335], ["H", "2i", 0.4659, 0.6244, 0.7923]], "relaxed_in": "r²SCAN+rVV10", "starting_structure": "a measured one from the Crystallography Open Database"}, "values": {"electron_mass_mₑ": 12, "electron_masses_by_direction_mₑ": {"at 13° from the normal to the bc plane": 6.9, "at 9° from b": 14, "at 6° from the normal to the ab plane": 24}, "electron_density_of_states_mass_mₑ": 8.8, "effective_density_of_conduction_states_at_300_K_per_cm3": 6.5e+20, "conduction_bottom_at": "zone-boundary point k = (0.5, −0.5, 0.5)", "distance_to_the_next_conduction_band_eV": 0.0, "hole_mass_mₑ": 20, "hole_masses_by_direction_mₑ": {"along [111]": 6.9, "at 18° from [10−1]": "over 50", "at 15° from [1−11]": "over 50"}, "hole_density_of_states_mass_mₑ": 15, "effective_density_of_valence_states_at_300_K_per_cm3": 1.4e+21, "valence_top_at": "zone-boundary point k = (0, 0, 0.5)", "distance_to_the_next_valence_band_eV": 0.06}, "ground_state": {"method": "r²SCAN+rVV10", "program": "dft", "energy_above_hull_meV_per_atom": 172, "magnetic_order": "none"}, "notes_on_the_results": {"notes": ["The valence band comes within 0.02 eV of its top at the zone-boundary point k = (0.5, −0.5, 0.5) too.", "Holes, whose edge lies at the zone-boundary point k = (0, 0, 0.5): 6.89 mₑ along [111], 500 at 18° from [10−1] and 1000 at 15° from [1−11], with a harmonic mean of 20.2. Their band comes within 0.02 eV of that edge at the zone-boundary point k = (0.5, −0.5, 0.5), where the gap counts as direct. Their density-of-states mass, with all bands and valleys, is 14.6 mₑ. At the edge's own wavevector, the next band lies 0.14 eV lower. Among the states within 0.1 eV of the edge, that vertical distance falls to about 0.06 eV.", "The remaining notes are on the crystal's structure and ground state.", "Its volume ends 5% smaller than in the measured structure from which it began. The calculation leaves out thermal and zero-point expansion."], "on_the_method": {"known_error": "We have no test on crystals of molecules or on bands as narrow as its electrons' and holes', whose masses depend strongly on the functional, and whose real carriers often hop as small polarons."}}, "run_times": {"this_property": ["r²SCAN+rVV10 single point with band energies, 6 runs (78 atoms, 18 k-points): from 18 s (bands at 20 k-points) to 1.9 min (bands at 320 k-points) on 16 vCPUs, summing to 4.6 min.", "BoltzTraP2, band interpolation and Boltzmann transport (78 atoms, 10 bands, 332 irreducible k-points): 5 s on 4 vCPUs (Intel Xeon).", "Together these used 74 vCPU-minutes."]}}